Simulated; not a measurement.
{"formula": "AgScSnS4", "space_group": "Imma", "property": "surface energy and band edges", "of": {"face": "(1 1 0)", "terminations": ["half a plane of Ag, with 2 S at 1.24 Å beneath it as cut", "half a plane of Ag, with 2 S at 1.24 Å beneath it as cut"]}, "method": {"name": "r²SCAN on a slab, with HSE06 for the band edges that are marked so", "program": "dft", "known_error": "In our tests on ten faces, ionisation energies were on average 0.4 eV off in HSE06 and 0.8 in r²SCAN, and up to 1.1 and 1.7 too low (MgO), and seven faces' affinities 0.3 and 0.4 eV off on average, and up to 0.9 and 1.2; the surface energy is untested."}, "notes": ["The band edges are the crystal's own, and leave out the face's states in the gap, which either side may hold.", "The cut leaves half of one plane on each side, and a face that ends in a whole plane can have very different values.", "The cut breaks 3.5 Ag–S (2.48 to 2.53 Å), 3.5 Sc–S (2.58 Å) and 3.5 Sn–S (2.60 Å) bonds per nm², for the two new faces together.", "The slab's two sides end in the same planes, but their atoms may lie differently, so its energy and stress are their means, and any pair of numbers has one for each.", "The slab is bare and stoichiometric. A learned potential (PET-OMat) chose its cut and starting positions, from which r²SCAN relaxed it, with its middle held. A reconstruction may have been missed.", "The values leave out spin–orbit coupling.", "The remaining notes are on the crystal's structure and ground state.", "r²SCAN puts Cu's and Ag's filled d levels too high, so such a compound's gap is typically 0.6 to 1.1 eV too narrow, and can close."], "caution": "Some of these results are doubtful; see the notes after them.", "structure": {"cell": {"a": 7.577, "b": 7.634, "c": 10.777}, "sites": [["Ag", "4e", 0, 0.25, 0.6343], ["Sc", "4c", 0.25, 0.25, 0.25], ["Sn", "4a", 0, 0, 0], ["S", "8h", 0, 0.0203, 0.2373], ["S", "8i", 0.2323, 0.25, 0.0065]], "relaxed_in": "r²SCAN", "starting_structure": "a calculated one from the Alexandria database", "slab": {"atoms": 84, "thickness_A": 16.1, "surface_cell": {"a": 7.61, "b": 15.23, "gamma": 89.9}}}, "values": {"mean_surface_energy_J_per_m2": 0.47, "ionisation_energy_eV": [5.82, 5.81], "electron_affinity_eV": [5.45, 5.45], "ionisation_energy_hse06_eV": [6.23, 6.22], "electron_affinity_hse06_eV": [5.31, 5.31], "filled_surface_states_above_valence_top_eV": 0.14, "mean_tensile_surface_stress_averaged_over_directions_N_per_m": 0.8, "outer_atoms_move_out_from_slab_middle_A": [{"Ag": -1.17}, {"Ag": -1.15}]}, "ground_state": {"method": "r²SCAN", "program": "dft", "energy_above_hull_meV_per_atom": 0, "magnetic_order": "none"}, "notes_on_the_results": {"notes": ["Relaxing moves Ag atoms by up to 1.8 Å, so the values are of a face that has rearranged, and may no longer end as it was cut.", "Another cut of this face, which the learned potential puts about as low or lower, wasn't calculated to the end or failed a check."]}, "run_times": {"this_property": ["The learned potential PET-OMat, first guess at the structure, which DFT may not use (14 atoms): 10 s on 4 vCPUs (AMD EPYC).", "The learned potential PET-OMat, screening and relaxations of candidate slabs, 4 runs (at most 128 atoms): from 80 s (1 face) to 8.5 min (12 faces) on 16 vCPUs (AMD EPYC), summing to 14 min.", "r²SCAN single point, 23 runs: from 17 s (28 atoms, 56 k-points) to 3.7 min (84 atoms, 40 k-points, cell with vacuum) on 16 vCPUs (AMD EPYC), summing to 27 min.", "r²SCAN single point, 5 runs: from 22 s (14 atoms, 112 k-points) to 58 s (28 atoms, 16 k-points, cell with vacuum) on 4 vCPUs (AMD EPYC), summing to 2.8 min.", "r²SCAN relaxation in a fixed cell, 7 runs (cell with vacuum): from 23 s (28 atoms, 9 k-points, 6 steps) to 3.0 min (84 atoms, 6 k-points, 11 steps) on 16 vCPUs (AMD EPYC), summing to 11 min.", "r²SCAN single point with band energies, 2 runs (cell with vacuum): 41 s (42 atoms, 16 k-points, bands at 16 k-points) and 2.9 min (84 atoms, 8 k-points, bands at 17 k-points) on 16 vCPUs (AMD EPYC).", "r²SCAN single point with band energies, 2 runs (14 atoms, bands at 1 k-point): 13 s (48 k-points) and 15 s (4×4×4 k-mesh) on 4 vCPUs (AMD EPYC).", "HSE06 single point with band energies (14 atoms, 48 k-points, bands at 1 k-point): 20 s on 16 vCPUs (AMD EPYC).", "HSE06 single point (14 atoms, 48 k-points): 69 s on 16 vCPUs (AMD EPYC).", "HSE06 single point, 3 runs (cell with vacuum): from 75 s (28 atoms, 9 k-points) to 6.2 min (56 atoms, 6 k-points) on 16 vCPUs (AMD EPYC), summing to 13 min.", "Together these used 19 vCPU-hours.", "These runs were for 6 cuts of its faces together."]}}